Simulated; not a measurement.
{"formula": "Cu2MoSe4", "space_group": "I-42m", "property": "electronic permittivity and Born charges", "method": {"name": "HSE06 perturbation theory, with the ions held, on the structure from r²SCAN+rVV10", "program": "dft", "known_error": "In our tests of HSE06 on 19 crystals without moments, the electronic permittivity was typically 2% from the measured one, and at worst 35% too low."}, "notes": ["The indices and the reflectance, at normal incidence, hold well below the gap and above the vibrations, and the polarisability is by Clausius and Mossotti's relation. A single permittivity is a mean over directions, and the single index and the reflectance follow from the mean electronic permittivity. The principal indices are listed lowest first, and the birefringence is their spread.", "Tensors have x along a and y in the plane of a and b, and a Born tensor is that of the atom at its site's listed position, with a row for each direction of the field.", "The structure's stability wasn't tested in HSE06.", "The remaining notes are on the crystal's structure and ground state.", "r²SCAN+rVV10 puts Cu's and Ag's filled d levels too high, so such a compound's gap is typically 0.6 to 1.1 eV too narrow, and can close."], "caution": "Some of these results are doubtful; see the notes after them.", "values": {"electronic_permittivity": 7.39, "refractive_index": 2.72, "principal_refractive_indices": [2.492, 2.825, 2.825], "birefringence": 0.334, "reflectance_below_the_gap": 0.214, "electronic_polarisability_Å3_per_formula_unit": 26.4, "electronic_permittivity_tensor": [[7.98, 0, 0], [0, 7.98, 0], [0, 0, 6.21]], "born_charges_e": [{"site": "Cu", "mean": 0.07, "tensor": [[0.33, 0, 0], [0, -0.28, 0], [0, 0, 0.16]]}, {"site": "Mo", "mean": 2.04, "tensor": [[2.43, 0, 0], [0, 2.43, 0], [0, 0, 1.27]]}, {"site": "Se", "mean": -0.55, "tensor": [[-0.62, -0.57, -0.96], [-0.57, -0.62, -0.96], [-0.5, -0.5, -0.4]]}]}, "structure": {"cell": {"a": 5.502, "c": 10.731}, "sites": [["Cu", "4c", 0, 0.5, 0], ["Mo", "2a", 0, 0, 0], ["Se", "8i", 0.2442, 0.2442, 0.1309]], "relaxed_in": "r²SCAN+rVV10", "starting_structure": "a calculated one, made by putting other elements into a structure from the Materials Project or the Crystallography Open Database and relaxing it with the learned potential PET-OMat"}, "ground_state": {"method": "r²SCAN+rVV10", "program": "dft", "energy_above_hull_meV_per_atom": 37, "magnetic_order": "none"}, "notes_on_the_results": {"notes": ["Where the gap without exact exchange is narrow or closed, as it is here, HSE06's electronic permittivity can be far off."]}, "run_times": {"this_property": ["HSE06 single point (7 atoms, 75 k-points): 22 s on 16 vCPUs (Intel Xeon).", "HSE06 DFPT permittivity and Born charges with their ground state (7 atoms, 75 k-points, further k-points of its own for the field's response): 68 s on 16 vCPUs (AMD EPYC).", "Together these used 24 vCPU-minutes."]}}